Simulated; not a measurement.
{"formula": "CN5S5O3F", "space_group": "P-1", "property": "orbital make-up of the electronic states", "method": {"name": "r²SCAN+rVV10, with Löwdin's projections of the states", "program": "our DFT code", "known_error": "In our tests on 61 crystals, our DFT code and VASP agreed within 0.05 eV on a centre and 1 point on a share nine times in ten, but another choice of orbitals often changes a share by 10 to 60% of itself, and typically moves a centre by 0.1 eV, or by 0.3 for an early metal's d and 0.7 for a metal's p."}, "notes": ["Our DFT code projects the states on free atoms' orbitals, made orthogonal by Löwdin's method, and our own script averages over energy, so counts and shares are approximate.", "A shell's centre is the mean energy of the middle 80% of its filled states, over all its element's atoms, and its marks are the means around their 10% and 90% points. Its count includes its share of the bonds, so a formally empty shell has one too.", "Energies are from the valence-band top, and states are counted down to −12 eV. A shell may have gaps between its marks, so its centre is a mean and needn't be a level. Weight in a distant band can pull a mark far out, and the centre too.", "The shares of the highest filled and the lowest empty state are means over any states that are degenerate with them. Those within 0.3 eV can differ, since a flatter band nearby can outweigh that state.", "The rest of the states lies in shells that aren't named, such as most elements' outer s, or in no orbital, as between the atoms."], "caution": "Some of these results are doubtful; see the notes after them.", "structure": {"cell": {"a": 7.045, "b": 7.932, "c": 8.397, "alpha": 95.8, "beta": 94.7, "gamma": 105.35}, "sites": [["C", "2i", 0.1082, 0.0224, 0.1914], ["N", "2i", 0.0335, 0.353, 0.6638], ["N", "2i", 0.0821, 0.8457, 0.1087], ["N", "2i", 0.2883, 0.1253, 0.1762], ["N", "2i", 0.348, 0.8299, 0.4221], ["N", "2i", 0.4397, 0.7932, 0.1161], ["S", "2i", 0.0975, 0.3212, 0.8412], ["S", "2i", 0.1468, 0.7108, 0.4672], ["S", "2i", 0.2506, 0.7893, -0.0013], ["S", "2i", 0.3447, 0.3262, 0.2444], ["S", "2i", 0.5077, 0.8272, 0.2998], ["O", "2i", 0.0287, 0.9527, 0.7387], ["O", "2i", 0.2074, 0.4205, 0.1926], ["O", "2i", 0.4488, 0.5977, 0.7635], ["F", "2i", 0.3251, 0.3264, 0.4324]], "relaxed_in": "r²SCAN+rVV10", "starting_structure": "a measured one from the Crystallography Open Database"}, "values": {"filled_shells": {"C 2p": {"electrons_per_atom": 1.7, "centre_eV": -6.44, "lower_mark_eV": -10.1, "upper_mark_eV": -3.6}, "N 2p": {"electrons_per_atom": 3.6, "centre_eV": -3.99, "lower_mark_eV": -9.3, "upper_mark_eV": -1.0}, "S 3p": {"electrons_per_atom": 2.6, "centre_eV": -4.53, "lower_mark_eV": -8.9, "upper_mark_eV": -0.8}, "O 2p": {"electrons_per_atom": 4.7, "centre_eV": -3.44, "lower_mark_eV": -6.8, "upper_mark_eV": -1.1}, "F 2p": {"electrons_per_atom": 5.4, "centre_eV": -5.77, "lower_mark_eV": -9.5, "upper_mark_eV": -3.1}}, "shares_within_0.3_eV_of_the_valence_band_top_percent": {"S 3p": 53, "N 2p": 35, "O 2p": 6, "C 2p": 1, "the rest": 5}, "shares_within_0.3_eV_of_the_conduction_band_bottom_percent": {"S 3p": 55, "N 2p": 39, "O 2p": 1, "the rest": 5}, "shares_of_the_highest_filled_state_percent": {"S 3p": 52, "N 2p": 34, "O 2p": 8, "C 2p": 1, "the rest": 4}, "shares_of_the_lowest_empty_state_percent": {"S 3p": 54, "N 2p": 39, "O 2p": 1, "the rest": 5}}, "ground_state": {"method": "r²SCAN+rVV10", "program": "our DFT code", "energy_above_hull_meV_per_atom": 366, "magnetic_order": "none"}, "notes_on_the_results": {"notes": ["What a shell has below the lowest energy that is counted, as in the 2s bands of N, O and F, is left out, so its count can be short. That limit may run through a band here, so the marks and centres of C 2p may depend on it.", "The remaining notes are on the crystal's structure and ground state.", "In our tests on crystals of molecules, so narrow a gap in r²SCAN+rVV10 was typically 25 to 40% narrower than HSE06's, which may itself be too narrow."]}, "run_times": {"this_property": ["Our DFT code, r²SCAN+rVV10 single point with density of states (30 atoms, 48 k-points, 504-point k-mesh for the density of states): 1.9 min on 16 vCPUs (Intel Xeon)."]}}